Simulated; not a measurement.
{"formula": "La21Fe8C12Bi7", "space_group": "Fm-3m", "property": "surface energy and work function", "of": {"face": "(1 0 0)", "terminations": ["2 C, with 4 La at 0.53 Å beneath it as cut", "La5Bi5, with 2 C at 1.78 Å beneath it as cut"]}, "method": {"name": "r²SCAN on a slab", "program": "dft", "known_error": "In our r²SCAN tests on four faces of Fe and Ni, work functions were 0.25 to 1.0 eV too low, and Fe's mean surface energy matched measurement; other magnets' are untested."}, "notes": ["The slab was started in the crystal's magnetic order, and no other was tried at the face.", "The surface stress is rough: in our test on one face of a metal, it went from 0.8 to 1.9 N/m with the mesh and the thickness.", "The moments are sizes, for each element's outermost atoms, however deep those lie. Each is within a sphere whose radius is about 0.4 of its atom's shortest bond, so a change in that bond at the face changes the value by that alone.", "The cut breaks 14.5 La–La (3.95 to 4.04 Å), 12.3 La–Bi (3.46 to 4.04 Å), 2.9 La–C (2.57 Å) and 2.9 La–Fe (3.29 Å) bonds per nm², for the two new faces together.", "The slab's two sides differ, so its energy and stress are their means, and any pair of numbers is in the order of the terminations.", "The slab is bare and stoichiometric. A learned potential (PET-OMat) chose its cut and starting positions, from which r²SCAN relaxed it, with its middle held. A reconstruction may have been missed, and no other thickness was tried.", "The values leave out spin–orbit coupling.", "The remaining notes are on the crystal's structure and ground state.", "r²SCAN can give a metal moments that are too large, or that the real one lacks, and can choose the wrong order."], "caution": "The crystal's structure or ground state is in some doubt; see the notes after the results.", "structure": {"cell": {"a": 16.647}, "sites": [["La", "4a", 0, 0, 0], ["La", "32f", 0.1389, 0.1389, 0.1389], ["La", "48i", 0.5, 0.1716, 0.1716], ["Fe", "32f", 0.3052, 0.3052, 0.3052], ["C", "48g", 0.1068, 0.25, 0.25], ["Bi", "4b", 0.5, 0.5, 0.5], ["Bi", "24e", 0.207, 0, 0]], "relaxed_in": "r²SCAN", "starting_structure": "a measured one from the Crystallography Open Database", "slab": {"atoms": 96, "thickness_A": 16.7, "surface_cell": {"a": 11.76, "b": 11.76, "gamma": 90.0}}}, "values": {"mean_surface_energy_J_per_m2": 0.82, "work_function_eV": [2.73, 3.19], "mean_tensile_surface_stress_averaged_over_directions_N_per_m": 1.0, "outer_atoms_move_out_from_slab_middle_A": [{"C": -0.36}, {"La": {"least": -0.22, "greatest": 0.23}, "Bi": {"least": -0.62, "greatest": 0.01}}], "moment_within_spheres_of_topmost_atoms_μB": [{"Fe": 1.61}, {"Fe": 2.15}], "their_moment_within_spheres_in_the_crystal_μB": [{"Fe": 2.01}, {"Fe": 2.01}]}, "ground_state": {"method": "r²SCAN", "program": "dft", "energy_above_hull_meV_per_atom": 0, "magnetic_order": "antiferromagnetic"}, "notes_on_the_results": {"notes": ["Another cut of this face gives 0.85 J/m², as the mean of its two sides.", "The remaining notes are on the crystal's structure and ground state.", "In its magnetic order, a distortion shifts atoms by up to 0.02 Å, which is averaged out in the structure that is given."]}, "run_times": {"this_property": ["The learned potential PET-OMat, first guess at the structure, which DFT may not use (96 atoms): 16 s on 4 vCPUs (AMD EPYC).", "The learned potential PET-OMat, screening and relaxations of candidate slabs, 2 runs (at most 96 atoms): 60 s (1 face) and 81 s (2 faces) on 16 vCPUs (Intel Xeon).", "r²SCAN relaxation in a fixed cell, 3 runs (96 atoms, spin-polarised, cell with vacuum): from 7.8 min (16 k-points, 7 steps) to 13 min (12 k-points, 8 steps) on 32 vCPUs (AMD EPYC), summing to 29 min.", "r²SCAN single point, 5 runs (96 atoms, spin-polarised): from 3.6 min (100 k-points) to 14 min (25 k-points, cell with vacuum) on 16 vCPUs (AMD EPYC), summing to 50 min.", "Together these used 30 vCPU-hours.", "These runs were for 3 cuts of its faces together."]}}